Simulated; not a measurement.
{"formula": "YFeRuSi2", "space_group": "I-4m2", "property": "relaxed structure and formation energy", "method": {"name": "r²SCAN", "program": "dft", "known_error": "On magnetic metals in our tests, it missed measured formation enthalpies by 0.08 eV per atom and volumes by 2% on average. Its competing phases and elements may have used any of our builds. Put on one zero, their energies agreed within 0.13 meV per atom in nine of ten, but about one magnetic run in fifty ended in another state."}, "notes": ["A learned potential took the relaxation's first steps, and DFT finished it. No distortion of lower symmetry was looked for, except any that an order of spins or orbitals brings, so the crystal may be unstable against one.", "The hull is built from a list of measured and predicted phases of these elements, in the same method. Most of those were relaxed by a learned potential and then loosely by DFT, which in a few left the potential's cell as it was.", "In our tests the cohesive energies of 22 transition metals missed by 0.4 eV per atom on average, and a compound carries its elements' errors in proportion.", "The states at the Fermi level are averaged over about 0.1 eV.", "Our list of phases has no other structure of this formula, so none was compared.", "r²SCAN puts the magnetic metals Cr, Fe and Co too low in energy beside many of their compounds, so one that has been made can seem unstable, most of all where that element is among its competing phases. In our tests, the formation energies of CoSb, Co₂P, Zr₂Co, HfCo₂, FeGe, FeSi and Cr₃Si lay about 0.1 to 0.2 eV per atom above measured ones, but those of Pt's alloys with Cr or Fe (CrPt₃, FePt, FePt₃ and Fe₃Pt) lay about as far below.", "r²SCAN can give a metal moments that are too large, or that the real one lacks, and can choose the wrong order."], "caution": "Some of these results are doubtful; see the notes after them.", "structure": {"cell": {"a": 3.959, "c": 10.183}, "sites": [["Y", "2a", 0, 0, 0], ["Fe", "2c", 0, 0.5, 0.25], ["Ru", "2d", 0, 0.5, 0.75], ["Si", "4e", 0, 0, 0.3792]], "relaxed_in": "r²SCAN", "before_relaxation": {"source": "a calculated one from the Alexandria database", "space_group": "I-4m2", "cell": {"a": 4.067, "c": 9.63}, "sites": [["Y", "2a", 0, 0, 0], ["Fe", "2c", 0, 0.5, 0.25], ["Ru", "2d", 0, 0.5, 0.75], ["Si", "4e", 0, 0, 0.3687]]}}, "values": {"formation_energy_eV_per_atom": -0.747, "energy_above_hull_meV_per_atom": 27, "cohesive_energy_eV_per_atom": 5.63, "band_gap_eV": 0.0, "states_at_fermi_level_per_eV_per_atom": 0.49, "unenhanced_sommerfeld_coefficient_mJ_per_K2_per_mol_of_atoms": 1.15, "density_g_per_cm3": 6.28, "volume_Å3_per_atom": 15.96, "magnetic_order": "antiferromagnetic", "kind_of_order_is_decided_in_this_method": true, "net_moment_μB_per_formula_unit": 0.0, "dimensions_of_bonding": 3, "is_polar": false, "nearest_neighbours_Å": {"Fe–Si": 2.38, "Ru–Si": 2.38, "Y–Si": 3.06}, "neighbours": {"Y": "8 Si at 3.06 Å, 4 Fe at 3.22 Å and 4 Ru at 3.22 Å", "Fe": "4 Si at 2.38 Å, 4 Ru at 2.80 Å and 4 Y at 3.22 Å", "Ru": "4 Si at 2.38 Å, 4 Fe at 2.80 Å and 4 Y at 3.22 Å", "Si": "2 Fe at 2.38 Å, 2 Ru at 2.38 Å, 1 Si at 2.46 Å and 4 Y at 3.06 Å"}, "shortest_distances_of_other_pairs_Å": {"Y–Y": 3.96, "Fe–Fe": 3.96, "Ru–Ru": 3.96}, "lowest_mixture_of_other_formulas": [{"formula": "YFe2Si2", "space_group": "I4/mmm", "share_of_atoms": 0.5, "formation_energy_eV_per_atom": -0.578, "structure_is_from": "the Materials Project"}, {"formula": "YRu2Si2", "space_group": "I4/mmm", "share_of_atoms": 0.5, "formation_energy_eV_per_atom": -0.97, "structure_is_from": "the Materials Project"}], "energy_above_that_mixture_meV_per_atom": 27}, "notes_on_the_results": {"notes": ["The formation energy is relative to hcp Y (ferromagnetic in r²SCAN, unlike the real metal; the moments lower that metal by about 40 meV per Y atom), ferromagnetic bcc Fe, hcp Ru and diamond Si.", "In its magnetic order, a distortion strains the crystal by up to 0.5% and shifts atoms by up to 0.02 Å, which is averaged out in the structure that is given."]}, "run_times": {"relaxation_and_ground_state": ["The learned potential PET-OMat, first guess at the structure, which DFT may not use (5 atoms): 6 s on 4 vCPUs (AMD EPYC).", "r²SCAN single point, 13 runs: from 7 s (5 atoms, 576 k-points, light settings) to 31 s (10 atoms, 256 k-points, spin-polarised, light settings) on 4 vCPUs (AMD EPYC), summing to 4.0 min.", "r²SCAN single point, 6 runs (10 atoms, spin-polarised): from 12 s (288 k-points, light settings) to 38 s (675 k-points) on 16 vCPUs (AMD EPYC), summing to 2.0 min.", "r²SCAN relaxation (5 atoms, 512 k-points, spin-polarised, 7 steps): 25 s on 4 vCPUs (AMD EPYC).", "r²SCAN relaxation, 2 runs (10 atoms, 240 k-points, spin-polarised): 22 s (7 steps) and 30 s (6 steps) on 16 vCPUs (AMD EPYC).", "r²SCAN single point with band energies (10 atoms, 675 k-points, bands at 432 k-points, spin-polarised): 56 s on 16 vCPUs (AMD EPYC).", "Together these used 79 vCPU-minutes."]}}